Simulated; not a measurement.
{"formula": "ThAu2Ge2", "space_group": "I4/mmm", "property": "electron–phonon coupling and superconductivity", "method": {"name": "An attempt at harmonic phonons and their coupling to the electrons by linear response in PBEsol, with spin–orbit coupling", "program": "dft", "known_error": "In our tests on 11 heavy superconductors it gave 0.4 to 3.4 times the measured transition temperatures, and typically 0.8 times."}, "notes": ["The second relaxation has no spin–orbit coupling.", "It's in PBEsol since we don't run r²SCAN's linear response with spin–orbit coupling."], "values": {"electron_phonon_coupling_lambda": null, "superconducting_temperature_K": null}, "structure": {"cell": {"a": 4.454, "c": 10.298}, "sites": [["Th", "2a", 0, 0, 0], ["Au", "4d", 0, 0.5, 0.25], ["Ge", "4e", 0, 0, 0.3831]], "relaxed_in": "r²SCAN", "starting_structure": "a calculated one from the Materials Project"}, "ground_state": {"method": "r²SCAN", "program": "dft", "energy_above_hull_meV_per_atom": 72, "magnetic_order": "none"}, "notes_on_the_results": {"notes": ["No value is given. In PBEsol it has an imaginary harmonic phonon, of 6.0i meV at Γ. The crystal may distort, or be held by its atoms' own motion, or the functional may be wrong. Over the two modes of that frequency, Ge has 60% of the atoms' mean square displacement and Au 40%. That displacement is 100% in the plane of a and b. Of the mean square motion between Ge and its nearest neighbours (Au and Ge), nearly all is across the bonds. For the linear response, the crystal was first relaxed again in PBEsol, where its volume is 2.5% smaller."]}, "run_times": {"this_property": ["PBEsol single point, 2 runs (5 atoms): 4 s (75 k-points) and 16 s (864 k-points) on 4 vCPUs (Intel Xeon).", "PBEsol relaxation (5 atoms, 400 k-points, 6 steps): 21 s on 4 vCPUs (Intel Xeon).", "PBEsol+SOC DFPT electron–phonon coupling with its ground state, Boltzmann resistivity and Eliashberg equations, stopped early after an imaginary phonon (5 atoms, 432 k-points, 16-point q-mesh): 4.6 min on 60 vCPUs (Intel Xeon).", "Together these used 4.6 vCPU-hours."]}}